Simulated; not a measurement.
{"formula": "LiMnH4P4O14", "space_group": "P-1", "property": "magnetic ordering temperature, exchange couplings and magnons", "method": {"name": "r²SCAN+U+rVV10 (U = 1.7 eV on Mn) fit to collinear orders' energies, with a classical Monte Carlo", "program": "The DFT code and UppASD 6.0.2", "known_error": "On oxides and fluorides with a U it was mostly too low, and came within a quarter of the measured ordering temperature for 7 of 9 in our first test but only 1 of 11 in a second, where it gave 0.1 to 2 times the measured one, and it was far too high for a ferromagnetic iodide."}, "notes": ["The couplings are from the energies of collinear orders, with the relaxed crystal held. 14 runs were made, in cells of up to 48 atoms. The k-meshes have 20 to 36 points.", "The magnons are from linear spin-wave theory without anisotropy.", "The Curie–Weiss temperature is much rougher than an ordering temperature, and can have the wrong sign where couplings compete.", "A coupling's neighbours are the number of such pairs that an atom of its first site has, on average.", "With the same couplings, quantum spins S would have mean-field and Curie–Weiss temperatures (S + 1)/S times as large as these classical ones.", "With a U the couplings and magnons may still be too strong. Classical spins order too low, which can hide that in the temperature.", "The remaining notes are on the crystal's structure and ground state.", "In our tests on oxides, the gap in r²SCAN with a U missed measured ones by 0.5 eV on average, and was about as often too wide as too narrow.", "r²SCAN+U+rVV10 can choose the wrong magnetic order, or give one to a crystal that really has none."], "caution": "Some of these results are doubtful; see the notes after them.", "values": {"neel_temperature_K": 0.87, "mean_field_temperature_K": 6.7, "curie_weiss_temperature_K": -6.5, "model_keeps_the_order": true, "magnon_bandwidth_meV": 0.87, "fastest_magnon_speed_km_per_s": 0.69, "slowest_magnon_speed_km_per_s": 0.01, "mean_spins_with_what_they_induce_μB": {"Mn": 4.0}, "chief_couplings": [{"pair": "Mn–Mn", "distance_Å": 5.32, "neighbours": 2, "spins": "opposed", "J_meV": -0.84}, {"pair": "Mn–Mn", "distance_Å": 6.75, "neighbours": 2, "spins": "parallel", "J_meV": 0.0}, {"pair": "Mn–Mn", "distance_Å": 7.05, "neighbours": 2, "spins": "opposed", "J_meV": 0.0}, {"pair": "Mn–Mn", "distance_Å": 7.51, "neighbours": 2, "spins": "parallel", "J_meV": 0.01}, {"pair": "Mn–Mn", "distance_Å": 8.34, "neighbours": 2, "spins": "opposed", "J_meV": -0.01}]}, "structure": {"cell": {"a": 5.317, "b": 6.747, "c": 7.509, "alpha": 85.64, "beta": 100.93, "gamma": 109.61}, "sites": [["Li", "1a", 0, 0, 0], ["Mn", "1e", 0.5, 0.5, 0], ["H", "2i", 0.1361, 0.1846, 0.4482], ["H", "2i", 0.3844, 0.0594, 0.3296], ["P", "2i", 0.0344, 0.6572, 0.7743], ["P", "2i", 0.4126, 0.7522, 0.3134], ["O", "2i", 0.0521, 0.819, 0.6152], ["O", "2i", 0.1056, 0.2993, 0.0833], ["O", "2i", 0.1351, 0.5654, 0.3137], ["O", "2i", 0.3203, 0.6573, 0.8381], ["O", "2i", 0.3135, 0.9422, 0.2398], ["O", "2i", 0.4367, 0.2157, 0.4963], ["O", "2i", 0.4315, 0.295, 0.8179]], "relaxed_in": "r²SCAN+U+rVV10 (U = 1.7 eV on Mn)", "starting_structure": "a calculated one from the Materials Project"}, "ground_state": {"method": "r²SCAN+U+rVV10", "program": "dft", "energy_above_hull_meV_per_atom": 13, "magnetic_order": "antiferromagnetic"}, "notes_on_the_results": {"notes": ["They are fitted to E = −Σ J e·e over pairs of unit vectors, so a positive J favours parallel spins. There are 5 couplings, out to 8.3 Å, which take in those of longer bonds. The fit misses the energies by 0.00 meV per spin, where those energies span 1.7 meV per spin.", "All of one atom's couplings add up to: Mn +1.72 meV. In such a sum each counts as positive where it favours this order. In the model, parallel spins lie 1.7 meV per spin above this order, with the structure held.", "In the model this order is stable against every small turn, so no spiral, canting or other order lies lower.", "In one direction its order has next to no stiffness, since its layers or chains are hardly coupled or since couplings cancel, and a lone layer or chain of such spins never quite orders. So the Monte Carlo's figure is only an estimate: the temperature at which the order spreads across the finite sample that was simulated, or across one of its layers. Whether and where the real crystal orders would depend on its anisotropy and on quantum fluctuations, which are left out.", "The remaining notes are on the crystal's structure and ground state.", "The crystal's relaxation moved far from the starting structure."]}, "run_times": {"this_property": ["r²SCAN+U+rVV10 single point, 14 runs (48 atoms, spin-polarised): from 18 s (20 k-points) to 55 s (36 k-points) on 16 vCPUs (Intel Xeon), summing to 6.8 min.", "UppASD, classical Heisenberg Monte Carlo temperature scan with the model's ground state and spin waves, 2 runs (2 spins and 10 couplings per cell, supercells of some thousands of spins): 21 to 81 s each on 16 vCPUs.", "Together these used 2.3 vCPU-hours."]}}